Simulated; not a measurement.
{"formula": "Ca3PtSn5", "space_group": "P-62m", "property": "plasma frequency and Fermi velocity", "method": {"name": "r²SCAN", "program": "The DFT code and BoltzTraP2 26.3.1", "known_error": "In our tests on 28 metals, its plasma frequencies missed the measured ones by 13% in the median and were mostly too high, most of all in the magnets Fe and FeSn, at 1.7 and 2.6 times the measured."}, "notes": ["BoltzTraP2 interpolated the bands from 495 irreducible k-points. The sums over the Fermi surface are at 300 K, without spin–orbit coupling. The plasma frequency is Drude's, unscreened. All electrons are taken to have one mean free path λ, which isn't calculated. Correlations that make electrons heavier are left out."], "structure": {"cell": {"a": 7.788, "c": 4.475}, "sites": [["Ca", "3f", 0.3927, 0, 0], ["Pt", "1a", 0, 0, 0], ["Sn", "2d", "1/3", "2/3", 0.5], ["Sn", "3g", 0.7656, 0, 0.5]], "relaxed_in": "r²SCAN", "starting_structure": "a calculated one from the Alexandria database"}, "values": {"plasma_frequency_eV": 4.15, "rms_fermi_velocity_1e5_m_per_s": 6.64, "resistivity_times_mean_free_path_1e-16_ohm_m2": 20.0, "lowest_plasma_frequency_eV": 3.42, "highest_plasma_frequency_eV": 4.47, "resistivity_times_mean_free_path_along_best_axis_1e-16_ohm_m2": 17.7, "resistivity_times_mean_free_path_along_worst_axis_1e-16_ohm_m2": 27.2}, "ground_state": {"method": "r²SCAN", "program": "dft", "energy_above_hull_meV_per_atom": 46, "magnetic_order": "none"}, "notes_on_the_results": {"notes": ["The plasma frequency is 4.47 eV in the ab plane and 3.42 along c, with a root mean square of 4.15. On their own k-mesh, these sums have 0.39 states per eV and atom at the Fermi level.", "The resistivity times λ is 17.7 × 10⁻¹⁶ Ω m² in the ab plane and 27.2 along c, with a harmonic mean of 20.0."]}, "run_times": {"this_property": ["r²SCAN single point with band energies (9 atoms, 225 k-points, bands at 42 k-points): 28 s on 4 vCPUs (AMD EPYC).", "r²SCAN single point with band energies, 6 runs (9 atoms, 225 k-points): from 14 s (bands at 96 k-points) to 23 s (bands at 495 k-points) on 16 vCPUs (AMD EPYC), summing to 1.9 min.", "BoltzTraP2, band interpolation and Boltzmann transport, 4 runs (9 atoms, 7 bands): from 7 s (96 irreducible k-points) to 12 s (495 irreducible k-points) on 4 vCPUs (AMD EPYC), summing to 36 s.", "Together these used 35 vCPU-minutes."]}}